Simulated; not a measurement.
{"formula": "ErAl3(BO3)4", "space_group": "R32", "property": "elastic stiffness", "method": {"name": "r²SCAN, from the stresses under strains of about 1% with the atoms relaxed, at 0 K", "program": "our DFT code", "known_error": "In our tests of r²SCAN on semiconductors and insulators without moments, the bulk modulus was typically 6% from the measured one (167 crystals), and the shear modulus 4%, mostly too high (57)."}, "notes": ["The constants are the independent ones, in Voigt's notation, with x along a and y in the plane of a and b.", "The first three moduli are a polycrystal's, as Hill's means of Reuss's and Voigt's bounds, and they give the sound speeds and the Debye temperature. The hydrostatic bulk modulus is a single crystal's, in the limit of zero pressure. The minimum conductivity is Cahill's estimate of what vibrations alone would carry in the same solid fully disordered, at high temperature, and isn't the crystal's.", "An elastically stable crystal can still have unstable vibrations.", "With 4f held in the core, any softening from those electrons' order or their response to a strain is left out. In our tests on 19 such crystals of trivalent lanthanides, eight of them elements, the bulk modulus was typically 4% from the measured one.", "The remaining notes are on the crystal's structure and ground state.", "Er is calculated as trivalent, with its 4f electrons held in the core, so their moment and levels are left out. Its PAW file is pslibrary's, regenerated with an added f projector that was set by agreement with VASP.", "The gap in r²SCAN is usually too narrow, but the 4f levels that are left out, above all Pr's and Tb's, can really lie inside a wide gap, and make the real one narrower still."], "values": {"bulk_modulus_GPa": 208, "shear_modulus_GPa": 93.6, "young_modulus_GPa": 244, "poisson_ratio": 0.3, "elastically_stable": true, "elastic_constants_GPa": {"C11": 426, "C12": 213, "C13": 98.6, "C33": 282, "C44": 75.8, "C14": 25.8}, "density_g_per_cm3": 4.5, "hydrostatic_bulk_modulus_GPa": 199, "bulk_modulus_bounds_GPa": [199, 217], "shear_modulus_bounds_GPa": [87.3, 99.9], "universal_anisotropy_index": 0.82, "bulk_over_shear_modulus": 2.22, "young_moduli_along_x_y_z_GPa": [291, 291, 252], "linear_compressibilities_along_x_y_z_per_TPa": [1.14, 1.14, 2.75], "longitudinal_sound_speed_km_per_s": 8.6, "transverse_sound_speed_km_per_s": 4.56, "mean_sound_speed_km_per_s": 5.1, "debye_temperature_K": 732, "minimum_lattice_thermal_conductivity_W_per_m_K": 2.3}, "structure": {"cell": {"a": 9.269, "c": 7.2}, "sites": [["Er", "3a", 0, 0, 0], ["Al", "9d", 0.5556, 0, 0], ["B", "3b", 0, 0, 0.5], ["B", "9e", 0.4435, 0, 0.5], ["O", "9e", 0.5918, 0, 0.5], ["O", "9e", 0.8512, 0, 0.5], ["O", "18f", 0.0328, 0.2159, 0.1867]], "relaxed_in": "r²SCAN", "starting_structure": "a measured one from the Crystallography Open Database"}, "ground_state": {"method": "r²SCAN", "program": "our DFT code", "energy_above_hull_meV_per_atom": 0, "magnetic_order_without_4f_moments": "none"}, "run_times": {"this_property": ["Our DFT code, r²SCAN relaxation in a fixed cell for the elastic constants, 5 runs (20 atoms, 100 k-points): from 9 s (3 steps) to 20 s (5 steps) on 16 vCPUs (AMD EPYC), summing to 86 s."]}}